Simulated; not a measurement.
{"series": "Ions by the loss of OH from InH₃₋ₙ(OH)ₙ, in the gas", "what_changes": "the number of H ligands that OH replaces, n", "about": "These values are gathered from the members' own records, and the series may have further members that aren't given here. A pair of members is compared in the methods that have both. The methods disagree on it if two put it in opposite orders, each by more than any stated margin, and it's otherwise too close to tell if one is within that margin. Signs are counted likewise. A percentage is null where the mean size is within the margin. Agreement between methods doesn't show that they're right.", "quantities": [{"quantity": "the threshold at 0 K of dissociative attachment, with the electron on what is lost, in eV", "methods_and_checks": ["A threshold is the least energy that an electron has to bring for the parts at rest, with no barrier or resonance calculated, and a negative one means that the step gives out energy. Single points in PySCF, in a triple-zeta basis with diffuse functions (quadruple zeta for CCSD(T)), on ωB97X-D3(BJ) structures, with a shared spin–orbit shift and, unless the value is vertical, zero-point energy. A member may never have been made. Each ion has the lowest form that any start reached. Other isomers weren't searched for, and may lie lower. Thresholds of attachment aren't checked against measurements."], "members": [{"member": "e⁻ + InH2(OH) → InH2 + OH⁻", "ωB97M-V": 2.22, "PBE0-D3(BJ)": 2.2, "r²SCAN-D4": 2.19, "B2GP-PLYP-D3(BJ)": 2.2, "CCSD(T)": 2.21}, {"member": "e⁻ + InH(OH)2 → InH(OH) + OH⁻", "ωB97M-V": 2.05, "PBE0-D3(BJ)": 2.01, "r²SCAN-D4": 1.97, "B2GP-PLYP-D3(BJ)": 1.99, "CCSD(T)": 2.04}, {"member": "e⁻ + In(OH)3 → In(OH)2 + OH⁻", "ωB97M-V": 1.82, "PBE0-D3(BJ)": 1.76, "r²SCAN-D4": 1.7, "B2GP-PLYP-D3(BJ)": 1.75, "CCSD(T)": 1.83}], "agreement": {"margin": 0.05, "all methods": {"on_each_member's_sign": {"agree": 3, "disagree": 0}, "on_each_pair's_order": {"agree": 3, "disagree": 0}}, "PBE0-D3(BJ) against ωB97M-V": {"on_each_member's_sign": {"agree": 3, "disagree": 0}, "on_each_pair's_order": {"agree": 3, "disagree": 0}, "mean_difference": -0.04, "mean_absolute_difference_as_percent_of_the_mean_size": 2.0, "mean_absolute_difference_in_changes_between_members_as_percent_of_their_mean_size": 10.0}, "r²SCAN-D4 against ωB97M-V": {"on_each_member's_sign": {"agree": 3, "disagree": 0}, "on_each_pair's_order": {"agree": 3, "disagree": 0}, "mean_difference": -0.0767, "mean_absolute_difference_as_percent_of_the_mean_size": 3.8, "mean_absolute_difference_in_changes_between_members_as_percent_of_their_mean_size": 22.5}, "B2GP-PLYP-D3(BJ) against ωB97M-V": {"on_each_member's_sign": {"agree": 3, "disagree": 0}, "on_each_pair's_order": {"agree": 3, "disagree": 0}, "mean_difference": -0.05, "mean_absolute_difference_as_percent_of_the_mean_size": 2.5, "mean_absolute_difference_in_changes_between_members_as_percent_of_their_mean_size": 12.5}, "CCSD(T) against ωB97M-V": {"on_each_member's_sign": {"agree": 3, "disagree": 0}, "on_each_pair's_order": {"agree": 3, "disagree": 0}, "mean_difference": -0.00333, "mean_absolute_difference_as_percent_of_the_mean_size": 0.5, "mean_absolute_difference_in_changes_between_members_as_percent_of_their_mean_size": 5.0}}}, {"quantity": "the threshold at 0 K of dissociative ionisation, in eV", "methods_and_checks": ["A threshold is the least energy that an electron has to bring for the parts at rest, with no barrier or resonance calculated, and a negative one means that the step gives out energy. Single points in PySCF, in a triple-zeta basis with diffuse functions (quadruple zeta for CCSD(T)), on ωB97X-D3(BJ) structures, with a shared spin–orbit shift and, unless the value is vertical, zero-point energy. A member may never have been made. Each ion has the lowest form that any start reached. Other isomers weren't searched for, and may lie lower. The check that follows covers only the members that are marked as within it. On 16 measured thresholds of dissociative ionisation (of halomethanes, three hydrides and three carbonyls), ωB97M-V is off by a mean of 0.25 eV (2.1%), which passes the limit of 3% that was set beforehand, as do its trends."], "members": [{"member": "e⁻ + InH2(OH) → InH2⁺ + OH + 2 e⁻", "ωB97M-V": 10.59, "PBE0-D3(BJ)": 10.49, "r²SCAN-D4": 10.61, "B2GP-PLYP-D3(BJ)": 10.58, "CCSD(T)": 10.67}, {"member": "e⁻ + InH(OH)2 → InH(OH)⁺ + OH + 2 e⁻", "ωB97M-V": 10.83, "PBE0-D3(BJ)": 10.71, "r²SCAN-D4": 10.8, "B2GP-PLYP-D3(BJ)": 10.82, "CCSD(T)": 10.93}, {"member": "e⁻ + In(OH)3 → In(OH)2⁺ + OH + 2 e⁻", "ωB97M-V": 11.21, "PBE0-D3(BJ)": 11.06, "r²SCAN-D4": 11.12, "B2GP-PLYP-D3(BJ)": 11.2, "CCSD(T)": 11.32}], "agreement": {"margin": 0.05, "all methods": {"on_each_member's_sign": {"agree": 3, "disagree": 0}, "on_each_pair's_order": {"agree": 3, "disagree": 0}}, "PBE0-D3(BJ) against ωB97M-V": {"on_each_member's_sign": {"agree": 3, "disagree": 0}, "on_each_pair's_order": {"agree": 3, "disagree": 0}, "mean_difference": -0.123, "mean_absolute_difference_as_percent_of_the_mean_size": 1.1, "mean_absolute_difference_in_changes_between_members_as_percent_of_their_mean_size": 8.1}, "r²SCAN-D4 against ωB97M-V": {"on_each_member's_sign": {"agree": 3, "disagree": 0}, "on_each_pair's_order": {"agree": 3, "disagree": 0}, "mean_difference": -0.0333, "mean_absolute_difference_as_percent_of_the_mean_size": 0.4, "mean_absolute_difference_in_changes_between_members_as_percent_of_their_mean_size": 17.7}, "B2GP-PLYP-D3(BJ) against ωB97M-V": {"on_each_member's_sign": {"agree": 3, "disagree": 0}, "on_each_pair's_order": {"agree": 3, "disagree": 0}, "mean_difference": -0.01, "mean_absolute_difference_as_percent_of_the_mean_size": 0.1, "mean_absolute_difference_in_changes_between_members_as_percent_of_their_mean_size": 0.0}, "CCSD(T) against ωB97M-V": {"on_each_member's_sign": {"agree": 3, "disagree": 0}, "on_each_pair's_order": {"agree": 3, "disagree": 0}, "mean_difference": 0.0967, "mean_absolute_difference_as_percent_of_the_mean_size": 0.9, "mean_absolute_difference_in_changes_between_members_as_percent_of_their_mean_size": 4.8}}}, {"quantity": "the threshold at 0 K of dissociative attachment, with the electron on what remains, in eV", "methods_and_checks": ["A threshold is the least energy that an electron has to bring for the parts at rest, with no barrier or resonance calculated, and a negative one means that the step gives out energy. Single points in PySCF, in a triple-zeta basis with diffuse functions (quadruple zeta for CCSD(T)), on ωB97X-D3(BJ) structures, with a shared spin–orbit shift and, unless the value is vertical, zero-point energy. A member may never have been made. Each ion has the lowest form that any start reached. Other isomers weren't searched for, and may lie lower. Thresholds of attachment aren't checked against measurements."], "members": [{"member": "e⁻ + InH2(OH) → InH2⁻ + OH", "ωB97M-V": 2.57, "PBE0-D3(BJ)": 2.46, "r²SCAN-D4": 2.5, "B2GP-PLYP-D3(BJ)": 2.61, "CCSD(T)": 2.58}, {"member": "e⁻ + InH(OH)2 → InH(OH)⁻ + OH", "ωB97M-V": 2.03, "PBE0-D3(BJ)": 1.95, "r²SCAN-D4": 1.96, "B2GP-PLYP-D3(BJ)": 2.03, "CCSD(T)": 2.05}, {"member": "e⁻ + In(OH)3 → In(OH)2⁻ + OH", "ωB97M-V": 1.12, "PBE0-D3(BJ)": 1.07, "r²SCAN-D4": 1.05, "B2GP-PLYP-D3(BJ)": 1.07, "CCSD(T)": 1.14}], "agreement": {"margin": 0.05, "all methods": {"on_each_member's_sign": {"agree": 3, "disagree": 0}, "on_each_pair's_order": {"agree": 3, "disagree": 0}}, "PBE0-D3(BJ) against ωB97M-V": {"on_each_member's_sign": {"agree": 3, "disagree": 0}, "on_each_pair's_order": {"agree": 3, "disagree": 0}, "mean_difference": -0.08, "mean_absolute_difference_as_percent_of_the_mean_size": 4.2, "mean_absolute_difference_in_changes_between_members_as_percent_of_their_mean_size": 4.1}, "r²SCAN-D4 against ωB97M-V": {"on_each_member's_sign": {"agree": 3, "disagree": 0}, "on_each_pair's_order": {"agree": 3, "disagree": 0}, "mean_difference": -0.07, "mean_absolute_difference_as_percent_of_the_mean_size": 3.7, "mean_absolute_difference_in_changes_between_members_as_percent_of_their_mean_size": 0.0}, "B2GP-PLYP-D3(BJ) against ωB97M-V": {"on_each_member's_sign": {"agree": 3, "disagree": 0}, "on_each_pair's_order": {"agree": 3, "disagree": 0}, "mean_difference": -0.00333, "mean_absolute_difference_as_percent_of_the_mean_size": 1.6, "mean_absolute_difference_in_changes_between_members_as_percent_of_their_mean_size": 6.2}, "CCSD(T) against ωB97M-V": {"on_each_member's_sign": {"agree": 3, "disagree": 0}, "on_each_pair's_order": {"agree": 3, "disagree": 0}, "mean_difference": 0.0167, "mean_absolute_difference_as_percent_of_the_mean_size": 0.9, "mean_absolute_difference_in_changes_between_members_as_percent_of_their_mean_size": 0.7}}}]}